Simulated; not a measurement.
{"reaction": "InF2Cl → InF2 + Cl", "what": "Loss of Cl from chlorodifluoroindium as a radical, in the gas", "about": "Each species is calculated as one uncharged molecule in vacuum, in its lowest form found, whatever its form in a real solid, liquid or vapour. Molecules are chosen to fill series, and some have never been made.", "series": ["Loss of Cl from MF2Cl as a radical, in the gas", "Loss of X from InF2X as a radical, in the gas", "Loss of Cl from InClZ2 as a radical, in the gas", "Loss of Cl from InClₙF₃₋ₙ as a radical, in the gas"], "method": {"program": "The DFT code, in Gaussian basis sets, with all electrons and scalar relativity (X2C).", "structures": "Shapes, conformers and spins were searched with the learned potential OrbMol-v2. The lowest few of each spin were then relaxed in PBE0-D3(BJ), which also gave the harmonic vibrations. That used x2c-TZVPPall on C and H, and the energies' basis on other atoms.", "energies": "Single points on those structures, each with a search for lower electronic states, in x2c-TZVPPall (quadruple zeta from K on) with added diffuse functions, and with no counterpoise correction. Open shells are unrestricted, and so is a singlet where that lowers it. Each species has the spin that is lowest in ωB97M-V, which is the main method. ωB97M(2) is a double hybrid.", "CCSD(T)": "On restricted Hartree–Fock orbitals, in x2c-TZVPPall, plus MP2's change on going to x2c-QZVPPall with added diffuse functions. Hf to Hg instead have cc-pwCVTZ-PP and cc-pwCVQZ-PP, with core potentials. The valence is correlated, with any shells just under it, and the rest is frozen. It isn't extrapolated to a complete basis.", "thermal_terms": "An ideal gas at 1 bar, of rigid rotors with PBE0-D3(BJ)'s unscaled harmonic vibrations. The entropy of modes under about 100 cm⁻¹ is damped by Grimme's formula. Only one conformer counts, so entropies and free energies of floppy molecules are rough. All the methods share these terms, and the spin–orbit shift.", "charges_and_bond_orders": "Intrinsic charges and spin populations come from the DFT code's own form of intrinsic atomic orbitals, and bond orders are Wiberg–Mayer indices in similar orbitals.", "spin_orbit_coupling": "Its shift is that of self-consistent two-component PBE0, in a triple-zeta basis with spin–orbit core potentials on heavy atoms. A light degenerate radical has its first-order lowering instead, and a free F, Cl or Br atom has its hydride's shift plus that lowering (an atom's from the DFT code's built-in PBE atom)."}, "check_against_measurements": "This reaction counts as unchecked, as the check had too few cases like it. On 36 measured main-group bond enthalpies (nearly all to H, halogens or alkyls, and none of them to Ga or In), ωB97M-V is off by a mean of 10 kJ/mol (3.1%), and passes the marks that were set beforehand.", "check_of_the_search": "Of 139 random reactions that were searched again, with 2.5 times the effort and other random starts, 0 of 263 species and 2 of 32 saddles came out over 4 kJ/mol lower. The largest fall in a barrier was 41 kJ/mol (13%). The reaction enthalpies moved by a mean of 0.1 kJ/mol (0.04%). That leaves out 1 whose repeat hadn't ended.", "products_less_reactants": {"enthalpy_at_298_K_kJ_per_mol": {"ωB97M-V": 354.7, "PBE0-D3(BJ)": 345.7, "r²SCAN-D4": 345.9, "ωB97M(2)": 351.1, "CCSD(T)": 348.2}, "agreement": "The 5 values agree on its sign. They span 9 kJ/mol, or 3% of ωB97M-V's.", "its_parts_kJ_per_mol": {"ωB97M-V electronic energy": 360.8, "spin–orbit shift": -3.6, "PBE0-D3(BJ) zero-point energy": -4.4, "heating to 298 K": 1.9}, "PBE0-D3(BJ)_entropy_at_298_K_J_per_mol_K": 128, "ωB97M-V_Gibbs_energy_at_1_bar_kJ_per_mol": {"298 K": 316, "500 K": 290, "700 K": 263}, "D3(BJ)_dispersion's_part_of_PBE0's_value_kJ_per_mol": 3.3}, "the_broken_bond_in_PBE0-D3(BJ)": {"ligand": "Cl", "distances_Å": {"In–Cl": 2.278}, "bond_order": 0.98, "relaxed_force_constant_N_per_m": 244, "ligand's_intrinsic_charge_e": -0.33, "ligand's_Bader_charge_e": -0.52, "electronic_energy_to_part_the_unrelaxed_fragments_kJ_per_mol": 353, "their_relaxation_afterwards_kJ_per_mol": {"the rest": -2, "the ligand": 0}}, "ceilings_on_the_rate": {"method": "A rough ceiling, as no path was searched: the equilibrium constant, times the rate at which the two products would rejoin if every collision of hard spheres 5 Å across did so, and at most kT/h. A barrier to rejoining, a change of spin or the need to line up makes the real rate lower, perhaps by powers of ten. It's the forward rate alone, in the high-pressure limit, so a small molecule at a reactor's pressure can be far slower, and a surface far faster. The rates aren't checked against measurements, and an error of 10 kJ/mol changes one 8-fold at 300 °C. The methods share their entropies, whose error can be tenfold too, and isn't in the spread.", "200 °C": {"log10_of_the_rate_per_s": {"ωB97M-V": -22.5, "PBE0-D3(BJ)": -21.5, "r²SCAN-D4": -21.5, "ωB97M(2)": -22.1, "CCSD(T)": -21.8}, "spread_across_methods_in_powers_of_ten": 1.0, "in_ωB97M-V": {"set_by": "the products' parting", "ΔH_kJ_per_mol": 355, "log10_of_the_prefactor_of_exp(−ΔH/RT)_per_s": 16.6}}, "300 °C": {"log10_of_the_rate_per_s": {"ωB97M-V": -15.7, "PBE0-D3(BJ)": -14.9, "r²SCAN-D4": -14.9, "ωB97M(2)": -15.4, "CCSD(T)": -15.1}, "spread_across_methods_in_powers_of_ten": 0.8, "in_ωB97M-V": {"set_by": "the products' parting", "ΔH_kJ_per_mol": 355, "log10_of_the_prefactor_of_exp(−ΔH/RT)_per_s": 16.6}}, "400 °C": {"log10_of_the_rate_per_s": {"ωB97M-V": -10.9, "PBE0-D3(BJ)": -10.2, "r²SCAN-D4": -10.2, "ωB97M(2)": -10.6, "CCSD(T)": -10.4}, "spread_across_methods_in_powers_of_ten": 0.7, "in_ωB97M-V": {"set_by": "the products' parting", "ΔH_kJ_per_mol": 355, "log10_of_the_prefactor_of_exp(−ΔH/RT)_per_s": 16.6}}}, "species": [{"species": "InF2Cl", "name": "chlorodifluoroindium", "formula": "ClF2In", "spin": "singlet", "starts_relaxed": {"by the learned potential": 16, "by DFT, until clearly higher": 3}, "in_PBE0-D3(BJ)": {"bonds_to_the_centre": [{"ligand": "F", "count": 2, "distances_Å": {"In–F": 1.923}, "bond_order": 0.66, "relaxed_force_constant_N_per_m": 367, "ligand's_intrinsic_charge_e": -0.58}, {"ligand": "Cl", "count": 1, "distances_Å": {"In–Cl": 2.278}, "bond_order": 0.98, "relaxed_force_constant_N_per_m": 244, "ligand's_intrinsic_charge_e": -0.33}], "angles_degrees": {"Cl–In–F": [123], "F–In–F": [115]}, "centre's_charge_e": {"intrinsic": 1.5, "Bader": 1.92}, "dipole_moment_D": 1.22, "highest_filled_level_eV": -9.91, "orbital_gap_eV": 6.7, "zero_point_energy_kJ_per_mol": 11.9, "entropy_at_298_K_J_per_mol_K": 327, "strongest_harmonic_infrared_bands_[cm⁻¹,km/mol]": [[130, 70], [388, 27], [615, 67], [625, 97]], "atoms_Å": "In 0.000 0.000 0.000; F 0.472 1.161 -1.459; F 1.398 -0.284 1.289; Cl -2.056 -0.963 0.187"}}, {"species": "InF2", "name": "indium difluoride", "formula": "F2In", "spin": "doublet", "⟨S²⟩_in_ωB97M-V": 0.754, "starts_relaxed": {"by the learned potential": 8, "by DFT, until clearly higher": 3}, "in_PBE0-D3(BJ)": {"bonds_to_the_centre": [{"ligand": "F", "count": 2, "distances_Å": {"In–F": 1.957}, "bond_order": 0.69, "relaxed_force_constant_N_per_m": 303, "ligand's_intrinsic_charge_e": -0.58}], "angles_degrees": {"F–In–F": [117]}, "centre's_charge_e": {"intrinsic": 1.17, "Bader": 1.41}, "centre's_intrinsic_spin_population": 0.76, "dipole_moment_D": 3.26, "highest_filled_level_eV": -7.68, "orbital_gap_eV": 3.01, "zero_point_energy_kJ_per_mol": 7.5, "entropy_at_298_K_J_per_mol_K": 291, "strongest_harmonic_infrared_bands_[cm⁻¹,km/mol]": [[125, 21], [554, 42], [571, 115]], "atoms_Å": "In 0.000 0.000 0.000; F 0.959 0.403 -1.657; F 0.882 -1.214 1.255"}}, {"species": "Cl", "name": "chlorine atom", "formula": "Cl", "smiles": "[Cl]", "spin": "doublet", "⟨S²⟩_in_ωB97M-V": 0.752}], "run_times": ["search over shapes, conformers and spins, with the learned potential OrbMol-v2, 2 runs (3 to 4 atoms): 11 to 16 s each on 4 vCPUs (AMD EPYC).", "PBE0-D3(BJ) relaxations and vibrations, in the DFT code, 3 runs (1 to 4 atoms): 5 to 103 s each on 4 vCPUs (AMD EPYC, Intel Xeon).", "single points in four functionals, with PBE0's charges and bond orders, in the DFT code, 3 runs (1 to 4 atoms): 7 to 32 s each on 4 vCPUs (AMD EPYC, Intel Xeon).", "PBE0 single points without and with spin–orbit coupling, in the DFT code, 3 runs (2 to 4 atoms): 3 to 17 s each on 4 vCPUs (AMD EPYC).", "CCSD(T) in a triple-zeta basis, and MP2 in a quadruple-zeta one, in the DFT code (4 atoms): 19 s on 8 vCPUs (AMD EPYC).", "CCSD(T) in a triple-zeta basis, and MP2 in a quadruple-zeta one, in the DFT code, 2 runs (1 to 3 atoms): 4 to 14 s each on 4 vCPUs (AMD EPYC).", "PBE0-D3(BJ) single points of the two unrelaxed fragments, in the DFT code (3 atoms): 6 s on 4 vCPUs (AMD EPYC)."]}